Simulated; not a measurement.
{"formula": "Au2InTe", "space_group": "P4/mmm", "property": "Bader charges", "method": {"name": "r²SCAN, with Bader's analysis of the density", "program": "our DFT code", "known_error": "In our tests on over 100 crystals, our DFT code's and VASP's mean charges of an element differed by 0.01 e in the median, and by about 0.3 e at most, in perchlorates, where our DFT code's match a calculation with all the electrons."}, "notes": ["Sites are numbered by element in the order of the structure's list, and are given only where an element's atoms differ by 0.05 e or more.", "A Bader charge is not an oxidation state: in a salt it's usually smaller, and in an alloy it also counts how the atoms share the space.", "Our own script averages the atoms' charges, and gives any maximum of the density on a bond between two like atoms of a non-metal or metalloid to those atoms.", "Electrons between the atoms, as in an electride, count as an atom's unless the density has a maximum there.", "The values leave out spin–orbit coupling."], "structure": {"cell": {"a": 4.027, "c": 5.817}, "sites": [["Au", "1a", 0, 0, 0], ["Au", "1d", 0.5, 0.5, 0.5], ["In", "1b", 0, 0, 0.5], ["Te", "1c", 0.5, 0.5, 0]], "relaxed_in": "r²SCAN", "starting_structure": "a calculated one from the Alexandria database"}, "values": {"mean_charges_e": {"Au": -0.51, "In": 0.76, "Te": 0.26}, "charges_of_unlike_sites_e": {"Au1": -0.4, "Au2": -0.62}, "mean_basin_volumes_Å3": {"Au": 24.8, "In": 19.8, "Te": 24.8}}, "ground_state": {"method": "r²SCAN", "program": "our DFT code", "energy_above_hull_meV_per_atom": 129, "magnetic_order": "none"}, "notes_on_the_results": {"notes": ["The remaining notes are on the crystal's structure and ground state.", "The crystal's relaxation began in space group P2/m with 4 atoms in the primitive cell, and ended within 0.03 Å of the higher symmetry of space group P4/mmm."]}, "run_times": {"this_property": ["Our DFT code, r²SCAN single point with Bader charges (4 atoms, 2,304 k-points): 22 s on 16 vCPUs (Intel Xeon)."]}}